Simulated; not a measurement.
{"property": "XPS core-level shifts at a defect", "host": "α-Al₂O₃", "formula": "Al2O3", "space_group": "R-3c", "defect": "an interstitial H next to an interstitial H", "symbol": "H_i–H_i(0)", "charge": 0, "series": ["Core-level shifts of the host's atoms around an interstitial guest next to an interstitial H in α-Al₂O₃"], "method": "Every value is calculated by DFT, and not measured, in the plane-wave PAW program VASP 6.6.1. The cell has 190 sites, on a lattice from r²SCAN in our DFT code, with one mean-value k-point, a cutoff of 410 eV and the PAW files Al_GW, H and O. The start is the lowest state of this charge in an earlier search of many sites, shapes and spins, in r²SCAN and HSE06. Its relaxation is in the meta-GGA r²SCAN, as a closed shell. That state's bonds, charges and core levels are used to choose at most three atoms, within 5.5 Å of the defect. On that structure, r²SCAN, the screened hybrid HSE06 and the GGA PBEsol give each one's binding energy as the difference of two total energies (ΔSCF), without and with a whole core hole. Its electron leaves the cell, the valence electrons relax, and the atoms and the other core electrons are held. The hole has no spin, and there is no spin–orbit coupling. Such an energy holds a constant of the PAW file, so only its shift is given, from a reference in the same supercell. Our own code aligns each cell with the perfect one by its far atoms' core levels, and takes out the potential of a charged defect's images, as Kumagai and Oba's point charges (Phys. Rev. B 89, 195205) in the crystal's calculated static permittivity. Bader charges are from critic2, with the smooth valence density summed in the whole density's basins, so they can differ from all-electron ones. The warm-ups start from neutral atoms' density, which in a charged cell draws a harmless warning from VASP's mixer (BRMIX).", "definitions": "A positive shift is to a higher binding energy. It's that between two peaks of one sample, with one Fermi level, in the limit of few defects. A defect that moves the Fermi level also moves all the peaks together, which isn't counted. A charged defect's own potential is counted, with no screening by free carriers or by a nearby defect of the other sign. The initial-state part is from the Kohn–Sham core level in the ground state, and the screening part is the rest, which is negative where the electrons screen the hole better than at the reference. The final state is the one that an SCF with a closed shell reached, and there are no satellites, widths or intensities. Few atoms lie beside a dilute defect, so a shift doesn't show that its peak could be seen. A small v is a vacancy.", "lab_check": "This method missed its lab check, whose mark was a mean miss of 25%. On 36 shifts of a host's atom with one or two known bonds changed, r²SCAN's mean miss was 0.63 eV, or 56% of the measured shifts' mean size (59% in HSE06 and 52% in PBEsol). Of the 34 that were measured at 0.3 eV or more, it gave 33 the right sign and 1 almost no shift, but it gave the smaller shift of Si–H in silicon the wrong sign. All are lines of O, C, Si, Ge or As, so no metal's line was checked, and none was measured at a lone defect in a bulk crystal. They are of the same bond at a surface, at an interface or in a film, where its strain, screening and charge differ. Our shift was too large in 13 of the 14 where our defect was charged (mostly O–H), and too small in 15 of the 22 where it was neutral. On 6 shifts between two forms of a guest, mostly in heavily doped or implanted samples, r²SCAN's mean miss was 2.55 eV (89%), with every sign right. Most of that miss is from two shifts in SiO₂ between forms of opposite charge, which it made about 2.5 times too large.", "known_error": "In our tests in r²SCAN, a cell about twice as large moved 35 shifts at 16 charged defects by a mean 0.02 eV (1.5% of their mean size) and at most 0.08, and 12 shifts at 6 neutral ones by a mean 0.04 eV (6%) and at most 0.15, at a deep defect in silicon. A cutoff of 600 eV with harder PAW files for the light elements moved 20 shifts by a mean 0.01 eV (0.7%). Like atoms' core levels in the perfect cells differ by up to 0.04 eV, and mostly by under 0.01, so a shift of under 0.1 eV means little. Searching 61 defects again, with three times the random moves, found a lower state at 7 of their 183 stable charges (4%).", "notes": ["H has no core level.", "In our tests on a few gas molecules, the frozen core of this PAW file for Al put two Al 2p shifts a mean 0.15 eV (12%) off all-electron ΔSCF's in PySCF."], "lines": [{"line": "O 1s", "atom": "O4", "which": "of the O at and around the defect, the one with the largest initial-state shift, which is on or near a site of its own, 1.8 Å from the nearest part of the defect", "neighbours_in_r²SCAN": "4 Al at 1.87 to 2.01 Å", "Bader_charge_in_r²SCAN_e": -1.66, "against": "the line of O in the perfect crystal", "shift_eV": {"r²SCAN": -0.07, "HSE06": -0.06, "PBEsol": -0.06}, "agreement_between_methods": "The three methods agree that it's within 0.1 eV of zero. They span 0.01 eV.", "parts_in_r²SCAN_eV": {"initial_state": 0.06, "screening": -0.13}, "alignment_and_images_included_in_r²SCAN_eV": 0.03, "reference_sites_in_r²SCAN": [{"neighbours": "4 Al at 1.86 to 1.97 Å", "Bader_charge_e": -1.67}]}, {"line": "Al 2p", "atom": "Al7", "which": "of the Al at and around the defect, the one with the largest initial-state shift, which is on or near a site of its own, 2.0 Å from the nearest part of the defect", "neighbours_in_r²SCAN": "6 O at 1.90 to 1.96 Å", "Bader_charge_in_r²SCAN_e": 2.52, "against": "the line of Al in the perfect crystal", "shift_eV": {"r²SCAN": 0.27, "HSE06": 0.27, "PBEsol": 0.22}, "agreement_between_methods": "The three methods agree on the sign. They span 0.05 eV, or 20% of their mean size.", "parts_in_r²SCAN_eV": {"initial_state": 0.33, "screening": -0.06}, "alignment_and_images_included_in_r²SCAN_eV": 0.03, "reference_sites_in_r²SCAN": [{"neighbours": "6 O at 1.86 to 1.97 Å", "Bader_charge_e": 2.51}]}], "structure_in_r²SCAN": {"shape": "One H lies between the sites, with 1 H at 0.71 Å, 3 O at 1.77 to 1.99 Å and 2 Al at 1.97 to 1.99 Å. One H lies between the sites, with 1 H at 0.71 Å, 3 O at 1.78 to 1.99 Å and 2 Al at 1.97 to 1.98 Å. Those two atoms are 0.71 Å apart.", "largest_force_eV_per_Å": 0.02, "triplet_above_the_closed_shell_at_this_structure_and_k_point_eV": 7.25, "nearest_and_most_shifted_atoms": {"columns": "atom, x, y and z (Å from the defect's middle), Bader charge (e), and initial-state shift (eV; Al 2p and O 1s) from its own site in the perfect crystal, or for one of the defect's own atoms from its reference", "rows": ["H1 0.236 -0.266 -0.009 -0.03 –", "H2 -0.236 0.266 0.009 -0.04 –", "O3 0.945 -1.443 -1.132 -1.66 +0.05", "O4 -0.945 1.442 1.135 -1.66 +0.06", "O5 -1.724 -0.097 -1.133 -1.67 -0.02", "O6 1.723 0.097 1.136 -1.67 -0.02", "Al7 -0.003 0.003 -1.941 +2.52 +0.33", "Al8 0.003 -0.003 1.946 +2.52 +0.33", "O9 0.771 1.542 -1.134 -1.67 -0.05", "O10 -0.770 -1.541 1.137 -1.67 -0.04", "Al11 -2.413 1.392 -0.240 +2.51 +0.08", "Al12 2.412 -1.392 0.244 +2.51 +0.08", "Al13 0.002 2.780 0.238 +2.51 +0.06", "Al14 -0.002 -2.780 -0.234 +2.51 +0.07", "Al15 2.398 1.385 -0.237 +2.51 +0.06", "Al16 -2.398 -1.385 0.241 +2.51 +0.06"]}, "primitive_cell_Å": ["-4.7596 0.0000 0.0000", "2.3798 -4.1219 0.0000", "-2.3798 1.3740 4.3321"], "supercell_matrix": [[-2, -3, -1], [0, 2, -1], [3, 0, -1]], "nearest_image_Å": 12.7}, "run_times": ["r²SCAN relaxation in VASP, with core levels and a triplet's single point (192 atoms): 764 s on 16 vCPUs (AMD EPYC).", "r²SCAN relaxation of the perfect cell in VASP, with core levels and Bader charges (190 atoms): 284 s on 16 vCPUs (AMD EPYC).", "r²SCAN single points without a core hole and with each, in VASP, from a semilocal warm-up, 3 runs (190 to 192 atoms): 305 to 778 s each on 16 vCPUs (AMD EPYC).", "HSE06 single point without a core hole, in VASP, from a semilocal warm-up, 2 runs (190 to 192 atoms): 979 to 1,185 s each on 16 vCPUs (AMD EPYC).", "HSE06 single point with a core hole, in VASP, from a semilocal warm-up, 4 runs (190 to 192 atoms): 1,023 to 1,322 s each on 16 vCPUs (AMD EPYC, Intel Xeon).", "PBEsol single points without a core hole and with each, in VASP, from a semilocal warm-up, 3 runs (190 to 192 atoms): 177 to 356 s each on 16 vCPUs (AMD EPYC).", "PBEsol single point without a core hole, in VASP, from a semilocal warm-up (190 atoms): 63 s on 16 vCPUs (Intel Xeon).", "r²SCAN single point in VASP, and its Bader charges in critic2, 2 runs (190 to 192 atoms): 218 to 226 s each on 16 vCPUs (AMD EPYC)."]}